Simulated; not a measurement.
{"formula": "CaRhIrGa2", "space_group": "I-4m2", "property": "plasma frequency and Fermi velocity", "method": {"name": "r²SCAN", "program": "The DFT code and BoltzTraP2 26.3.1", "known_error": "In our tests on 28 metals, its plasma frequencies missed the measured ones by 13% in the median and were mostly too high, most of all in the magnets Fe and FeSn, at 1.7 and 2.6 times the measured."}, "notes": ["BoltzTraP2 interpolated the bands from 1352 irreducible k-points. The sums over the Fermi surface are at 300 K, without spin–orbit coupling. The plasma frequency is Drude's, unscreened. All electrons are taken to have one mean free path λ, which isn't calculated. Correlations that make electrons heavier are left out."], "structure": {"cell": {"a": 4.283, "c": 9.885}, "sites": [["Ca", "2a", 0, 0, 0], ["Rh", "2c", 0, 0.5, 0.25], ["Ir", "2d", 0, 0.5, 0.75], ["Ga", "4e", 0, 0, 0.3696]], "relaxed_in": "r²SCAN", "starting_structure": "a calculated one from the Alexandria database"}, "values": {"plasma_frequency_eV": 2.9, "rms_fermi_velocity_1e5_m_per_s": 5.24, "resistivity_times_mean_free_path_1e-16_ohm_m2": 31.8, "lowest_plasma_frequency_eV": 2.13, "highest_plasma_frequency_eV": 3.21, "resistivity_times_mean_free_path_along_best_axis_1e-16_ohm_m2": 26.7, "resistivity_times_mean_free_path_along_worst_axis_1e-16_ohm_m2": 51.7}, "ground_state": {"method": "r²SCAN", "program": "dft", "energy_above_hull_meV_per_atom": 0, "magnetic_order": "none"}, "notes_on_the_results": {"notes": ["The plasma frequency is 3.21 eV in the ab plane and 2.13 along c, with a root mean square of 2.90. On their own k-mesh, these sums have 0.21 states per eV and atom at the Fermi level.", "The resistivity times λ is 26.7 × 10⁻¹⁶ Ω m² in the ab plane and 51.7 along c, with a harmonic mean of 31.8."]}, "run_times": {"this_property": ["r²SCAN single point with band energies, 5 runs (5 atoms, 512 k-points): from 15 s (bands at 89 k-points) to 25 s (bands at 320 k-points) on 4 vCPUs (AMD EPYC), summing to 1.8 min.", "r²SCAN single point with band energies, 2 runs (5 atoms, 512 k-points): 10 s (bands at 556 k-points) and 22 s (bands at 1,352 k-points) on 16 vCPUs (AMD EPYC).", "BoltzTraP2, band interpolation and Boltzmann transport, 4 runs (5 atoms, 4 bands): from 4 s (89 irreducible k-points) to 13 s (1,352 irreducible k-points) on 4 vCPUs (AMD EPYC), summing to 28 s.", "Together these used 18 vCPU-minutes."]}}